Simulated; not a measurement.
{"formula": "MgTi5Zn6", "space_group": "Immm", "property": "magnetic ground state among collinear orders", "method": {"name": "r²SCAN", "program": "dft", "known_error": "On metals with no moment on V to Ni or in an f shell in our tests, it told rightly whether a magnet has a net moment or is an antiferromagnet in 4 of 7, gave moments to 7 of 18 that have no magnetic order, and made weak magnets' moments several times too large. Its competing phases and elements may have used any of our builds. Put on one zero, their energies agreed within 0.13 meV per atom in nine of ten, but about one magnetic run in fifty ended in another state."}, "notes": ["The moments are spins alone, and a site's is that within a sphere whose radius is about 0.4 of its atom's shortest bond.", "A label such as Ti1 counts that element's sites, in the structure's order.", "r²SCAN can give a metal moments that are too large, or that the real one lacks, and can choose the wrong order."], "caution": "Some of these results are doubtful; see the notes after them.", "values": {"magnetic_order": "antiferromagnetic", "kind_of_order_is_decided_in_this_method": true, "net_moment_μB_per_formula_unit": 0.0, "site_moments_μB": {"Ti1": [0.93, -0.93], "Ti2": [0.66, -0.66], "Ti3": [0.76, -0.76]}, "list_of_orders": [{"order": "the ground state's order (spins opposed in none of the Ti2–Ti3 pairs at 2.82 Å, none of the Ti1–Ti2 pairs at 2.83 Å and all of the Ti2–Ti3 pairs at 3.82 Å)", "energy_meV_per_magnetic_atom": -16.1}, {"order": "parallel spins", "energy_meV_per_magnetic_atom": 0}, {"order": "spins opposed in none of the Ti2–Ti3 pairs at 2.82 Å, all of the Ti1–Ti2 pairs at 2.83 Å and none of the Ti2–Ti3 pairs at 3.82 Å (0.5 to 0.9 μB on Ti)", "energy_meV_per_magnetic_atom": 10.5}, {"order": "spins opposed in all of the Ti2–Ti3 pairs at 2.82 Å, none of the Ti1–Ti2 pairs at 2.83 Å and all of the Ti2–Ti3 pairs at 3.82 Å (0.4 to 0.9 μB on Ti)", "energy_meV_per_magnetic_atom": 37}]}, "structure": {"cell": {"a": 4.027, "b": 7.626, "c": 12.185}, "sites": [["Mg", "2a", 0, 0, 0], ["Ti", "2d", 0.5, 0, 0.5], ["Ti", "4i", 0, 0, 0.3367], ["Ti", "4j", 0.5, 0, 0.175], ["Zn", "4h", 0, 0.253, 0.5], ["Zn", "8l", 0, 0.248, 0.1671]], "relaxed_in": "r²SCAN", "starting_structure": "a calculated one from the Alexandria database"}, "ground_state": {"method": "r²SCAN", "program": "dft", "energy_above_hull_meV_per_atom": 36}, "notes_on_the_results": {"notes": ["By their coarse meshes of k-points, the list's energies can be several meV off.", "The crystal's relaxation moved far from the starting structure.", "Spins are parallel out to 2.83 Å, and opposed in all of the Ti2–Ti3 pairs at 3.82 Å and in none of the Ti1–Ti3 pairs at 3.96 Å. The spins form alternating (010) layers, 3.8 Å apart.", "This is the lowest state found from 33 collinear starts. The list's distances and energies, per Ti, are from rougher runs with fewer k-points, on one structure close to the final one. With the two compared states relaxed and with the full k-points, this state lies 15.8 meV per Ti below parallel spins. The list leaves out further states, from +41 up."]}}